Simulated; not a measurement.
{"formula": "Hf5MoRu4", "space_group": "P4/mmm", "property": "Bader charges", "method": {"name": "r²SCAN, with Bader's analysis of the density", "program": "our DFT code", "known_error": "In our tests on over 100 crystals, our DFT code's and VASP's mean charges of an element differed by 0.01 e in the median, and by about 0.3 e at most, in perchlorates, where our DFT code's match a calculation with all the electrons."}, "notes": ["Sites are numbered by element in the order of the structure's list, and are given only where an element's atoms differ by 0.05 e or more.", "A Bader charge is not an oxidation state: in a salt it's usually smaller, and in an alloy it also counts how the atoms share the space.", "Our own script averages the atoms' charges, and gives any maximum of the density on a bond between two like atoms of a non-metal or metalloid to those atoms.", "Electrons between the atoms, as in an electride, count as an atom's unless the density has a maximum there.", "The values leave out spin–orbit coupling."], "structure": {"cell": {"a": 3.236, "c": 16.343}, "sites": [["Hf", "1a", 0, 0, 0], ["Hf", "2g", 0, 0, 0.1986], ["Hf", "2g", 0, 0, 0.3968], ["Mo", "1d", 0.5, 0.5, 0.5], ["Ru", "2h", 0.5, 0.5, 0.0983], ["Ru", "2h", 0.5, 0.5, 0.2948]], "relaxed_in": "r²SCAN", "starting_structure": "a calculated one from the Alexandria database"}, "values": {"mean_charges_e": {"Hf": 1.47, "Mo": -1.08, "Ru": -1.57}, "charges_of_unlike_sites_e": {"Hf1": 1.59, "Hf2": 1.58, "Hf3": 1.31}, "mean_basin_volumes_Å3": {"Hf": 13.2, "Mo": 20.9, "Ru": 21.1}}, "ground_state": {"method": "r²SCAN", "program": "our DFT code", "energy_above_hull_meV_per_atom": 28, "magnetic_order": "none"}, "run_times": {"this_property": ["Our DFT code, r²SCAN single point with Bader charges (10 atoms, 484 k-points): 50 s on 4 vCPUs (Intel Xeon)."]}}